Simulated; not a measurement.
{"formula": "ZrTiO4", "space_group": "P2/c", "property": "spin–orbit splittings at the band edges", "method": {"name": "r²SCAN with spin–orbit coupling", "program": "dft", "known_error": "In our tests on 11 semiconductors with no atom heavier than tellurium, r²SCAN's split-off energies were typically 5% under the measured ones (in Carrier and Wei, arXiv:cond-mat/0403409), while its gaps are usually too narrow, and its spin splittings have had only one test against measurement (Sakano et al., arXiv:1205.3005)."}, "notes": ["The bands, and so the gap, were made self-consistent with spin–orbit coupling, with no atom moved.", "The crystal has an inversion, which with time reversal keeps every level twofold, so no band's spins are split.", "Coordinates of k are in the reciprocal axes of the conventional cell.", "The remaining notes are on the crystal's structure and ground state.", "In a wide-gap oxide of Ti, V, Nb, Ta, Mo or W, the gap in r²SCAN is typically 0 to 15% below the measured edge of absorption, by our tests."], "values": {"r²SCAN_gap_without_the_coupling_eV": 3.49, "r²SCAN_gap_with_the_coupling_eV": 3.48, "valence_top_at": "Γ", "conduction_bottom_at": "near k = (0.41, 0.5, 0.41)", "valence_spin_splitting_meV": 0, "valence_spin_splitting_coefficient_α_eV_Å": 0, "conduction_spin_splitting_meV": 0, "conduction_spin_splitting_coefficient_α_eV_Å": 0}, "measured": ["Measured on ZrTiO4 (alloy, Pbcn): band gap 3.65 eV (diffuse reflectance at room temperature)."], "structure": {"cell": {"a": 4.9, "b": 5.188, "c": 5.046, "beta": 97.33}, "sites": [["Zr", "2e", 0, 0.2369, 0.25], ["Ti", "2f", 0.5, 0.6947, 0.25], ["O", "4g", 0.239, 0.0778, 0.5913], ["O", "4g", 0.256, 0.4354, 0.9944]], "relaxed_in": "r²SCAN", "starting_structure": "a calculated one from the Alexandria database"}, "ground_state": {"method": "r²SCAN", "program": "dft", "energy_above_hull_meV_per_atom": 5, "magnetic_order": "none"}, "notes_on_the_results": {"notes": ["Without the coupling, the valence edge at Γ has three levels within 196 meV. With it, the second pair of levels there lies 22 meV lower than the first, and the third 200 meV lower. The closest fit to one threefold level has a split-off energy of 23 meV. That doesn't count as a value, since unrelated levels can fit so small an energy by chance.", "Without the coupling, the conduction edge isn't a threefold level that lies clear of the other bands, so it gets no split-off energy."]}, "run_times": {"this_property": ["r²SCAN+SOC single point with band energies (12 atoms, 90 k-points, with a search for the band edges): 1.8 min on 16 vCPUs (AMD EPYC)."]}}